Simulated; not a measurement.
{"formula": "SrLa4Si3O13", "space_group": "P6_3", "property": "electronic permittivity and Born charges", "method": {"name": "HSE06 perturbation theory, with the ions held, on the structure from r²SCAN", "program": "dft", "known_error": "In our tests of HSE06 on 19 crystals without moments, the electronic permittivity was typically 2% from the measured one, and at worst 35% too low."}, "notes": ["The indices and the reflectance, at normal incidence, hold well below the gap and above the vibrations, and the polarisability is by Clausius and Mossotti's relation. A single permittivity is a mean over directions, and the single index and the reflectance follow from the mean electronic permittivity. The principal indices are listed lowest first, and the birefringence is their spread.", "Tensors have x along a and y in the plane of a and b, and a Born tensor is that of the atom at its site's listed position, with a row for each direction of the field. An element's sites are numbered in the structure's order.", "The structure's stability wasn't tested in HSE06.", "The remaining notes are on the crystal's structure and ground state.", "The gap in r²SCAN is typically 20 to 30% too narrow, by our tests."], "values": {"electronic_permittivity": 3.35, "refractive_index": 1.83, "principal_refractive_indices": [1.816, 1.836, 1.836], "birefringence": 0.02, "reflectance_below_the_gap": 0.086, "electronic_polarisability_Å3_per_formula_unit": 31.0, "electronic_permittivity_tensor": [[3.37, 0, 0], [0, 3.37, 0], [0, 0, 3.3]], "born_charges_e": [{"site": "Sr", "mean": 2.52, "tensor": [[2.4, -0.01, 0], [0.01, 2.4, 0], [0, 0, 2.77]]}, {"site": "La1", "mean": 4.08, "tensor": [[3.97, -0.02, 0], [0.02, 3.97, 0], [0, 0, 4.31]]}, {"site": "La2", "mean": 4.05, "tensor": [[4.02, -0.23, 0.01], [-0.22, 4.15, -0.04], [-0.04, -0.02, 3.99]]}, {"site": "Si", "mean": 3.09, "tensor": [[3.16, 0.09, 0.03], [0.01, 3.26, 0.15], [0.16, 0.25, 2.86]]}, {"site": "O1", "mean": -2.59, "tensor": [[-3.27, 0.08, 0], [-0.08, -3.27, 0], [0, 0, -1.21]]}, {"site": "O2", "mean": -2.1, "tensor": [[-1.87, 0.2, 0.06], [0.24, -1.74, -0.36], [0.04, -0.31, -2.7]]}, {"site": "O3", "mean": -2.14, "tensor": [[-1.82, 0.12, -0.13], [0.15, -1.91, 0.27], [-0.13, 0.2, -2.68]]}, {"site": "O4", "mean": -2.13, "tensor": [[-2.16, 0.22, -0.21], [0.26, -2.6, -0.13], [-0.22, -0.14, -1.64]]}, {"site": "O5", "mean": -2.11, "tensor": [[-2.67, -0.15, 0.3], [-0.15, -1.87, 0.01], [0.33, 0.04, -1.79]]}]}, "measured": ["Measured on SrLa4(SiO4)3O (P63/m): refractive index 1.764 (single crystal, along c, Nd-doped laser crystal).", "Measured on SrLa4(SiO4)3O (P63/m): refractive index 1.792 (single crystal, in the basal plane, Nd-doped laser crystal)."], "structure": {"cell": {"a": 9.707, "c": 7.247}, "sites": [["Sr", "2b", "1/3", "2/3", -0.0014], ["La", "2b", "1/3", "2/3", 0.4984], ["La", "6c", 0.0127, 0.2449, 0.7509], ["Si", "6c", 0.03, 0.4003, 0.2489], ["O", "2a", 0, 0, 0.2582], ["O", "6c", 0.0886, 0.3383, 0.0719], ["O", "6c", 0.0898, 0.3449, 0.4314], ["O", "6c", 0.1228, 0.5939, 0.2538], ["O", "6c", 0.1618, 0.6784, 0.7435]], "relaxed_in": "r²SCAN", "starting_structure": "a calculated one from the Materials Project"}, "ground_state": {"method": "r²SCAN", "program": "dft", "energy_above_hull_meV_per_atom": 0, "magnetic_order": "none"}, "run_times": {"this_property": ["HSE06 single point (42 atoms, 2×2×2 k-mesh): 18 s on 16 vCPUs (AMD EPYC).", "HSE06 DFPT permittivity and Born charges with their ground state (42 atoms, 2×2×2 k-mesh, further k-points of its own for the field's response): 91 s on 32 vCPUs (Intel Xeon).", "Together these used 53 vCPU-minutes."]}}